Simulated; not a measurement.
{"formula": "YbU(PO4)2", "space_group": "C2", "property": "a calculation that gave no result", "of": {"calculation": "a hybrid functional", "settings": {"hybrid": "HSE06"}}, "method": {"name": "a hybrid functional, for the crystal as relaxed in r²SCAN+U (U = 1 eV on uranium)", "program": "dft"}, "notes": ["The remaining notes are on the crystal's structure and ground state.", "r²SCAN binds trivalent Yb too weakly, by about 0.6 eV for each Yb atom beyond its usual error, and divalent YbCl₂ by 0.4, in our tests against measurement. It also puts Yb's filled 4f levels too high, which narrows the gap of a compound of divalent Yb or closes it.", "The ground state's moments on uranium are the spins alone, without the orbital moments that spin–orbit coupling brings. The real moments on uranium, and their order, may be quite different, or they may vanish.", "r²SCAN+U can choose the wrong magnetic order, or give one to a crystal that really has none."], "caution": "The crystal's structure or ground state is in some doubt; see the notes after the results.", "structure": {"cell": {"a": 7.493, "b": 5.059, "c": 7.977, "beta": 91.56}, "sites": [["Yb", "2a", 0, 0, 0], ["U", "2b", 0, 0.9843, 0.5], ["P", "4c", 0.1076, 0.4335, 0.7572], ["O", "4c", 0.0548, 0.244, 0.2513], ["O", "4c", 0.0536, 0.7262, 0.7579], ["O", "4c", 0.213, 0.354, 0.915], ["O", "4c", 0.2017, 0.3729, 0.5892]], "relaxed_in": "r²SCAN+U (U = 1 eV on uranium)", "starting_structure": "a calculated one from the Alexandria database"}, "ground_state": {"method": "r²SCAN+U", "program": "dft", "energy_above_hull_meV_per_atom": 0, "magnetic_order": "antiferromagnetic"}, "notes_on_the_results": {"notes": ["The electrons did not reach self-consistency.", "The remaining notes are on the crystal's structure and ground state.", "The ground state's Fermi level lies less than 0.1 eV above a gap of about 0.6 eV, with 2 electrons between them for every 24 atoms, and less than 0.1 eV below a gap of about 1.5 eV, with 2 holes between them for every 24 atoms.", "The crystal comes out as a metal with its U, which suits insulators: a U favours moments, and an order of charges or orbitals that would open a gap can be missed.", "A further run with spin–orbit coupling ended with markedly other moments than the ground state's, which may or may not be the coupling's doing."]}, "run_times": {"this_calculation": ["HSE06 single point with band energies, with its SCF unconverged, 4 runs (24 atoms, 54 k-points, bands at 9 k-points, spin-polarised): 2.6 to 4.9 min each on 32 vCPUs (Intel Xeon), summing to 16 min.", "PBEsol+U single point, with its SCF unconverged, 2 runs (24 atoms, 12 k-points, spin-polarised): 3.0 to 3.7 min each on 4 vCPUs (Intel Xeon).", "PBEsol+U single point, 3 runs (24 atoms, 12 k-points, spin-polarised): 8.2 to 13 min each on 4 vCPUs (Intel Xeon), summing to 31 min.", "PBEsol+U search for the lowest filling of the orbitals (24 atoms, 12 k-points, spin-polarised, light settings): 15 min on 4 vCPUs (Intel Xeon).", "Together these used 12 vCPU-hours."]}}